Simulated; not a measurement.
{"fragment": "Ni(CH2CHCH2)(CH2CHCH)", "formula": "NiC6H9", "face": "NiAl(100)", "about": "Part of a network of reactions for the thermal atomic layer deposition of NiAl on itself. The slab was cut from the crystal at rev-vdW-DF2's lattice (a = 2.881 Å), and is 8.6 Å thick, with its lowest 57% of atoms held and Al outermost. In rev-vdW-DF2 its surface energy is 26% above that of the lowest face that was tried, (110), at chemical potentials midway between those of the film's equilibria with its two neighbouring solids. In rev-vdW-DF2's tests of this slab with Cl, CO and an adatom, a finer k-mesh than the energies' moved an energy of adsorption by up to 0.02 eV (1.4%), a wider cell (where the site was the same) by 0.007 eV (0.4%), and more held layers by 0.03 eV (1.9%), where the percentages are of those energies' mean size.", "method": "Plane-wave PAW DFT. rev-vdW-DF2 made the structures and vibrations, from starts that learned potentials proposed, and r²SCAN+rVV10, optB88-vdW and RPBE are single points on those structures. optB88-vdW is close kin to rev-vdW-DF2, so their agreement shows little, and RPBE has no dispersion, so it binds large fragments too weakly. A star marks what is adsorbed. Each fragment is alone in its cell on a clean face, where a film that grows is crowded and rough. Energies are electronic, with no zero-point energy unless they say so. The slab is Al48Ni36, with its lowest 48 atoms held, in a cell of 1.00 nm² by 25 Å, with a dipole correction. Its k-mesh is 2×2 shifted for structures and 3×3 shifted for energies, which are extrapolated from a Gaussian smearing of 0.2 eV. Each energy had a search for lower electronic states. rev-vdW-DF2's also tested for a magnet, and the other methods have spin only where it found one. Free molecules and solids were relaxed in rev-vdW-DF2 too, in cells and meshes of their own, and each method has one cutoff for them and the slab. Atoms count as bonded within 1.22 times the sum of their covalent radii plus 0.1 Å, and hollows of different stacking aren't told apart. Wavenumbers are with the slab held still, so by the reduced mass the stretch of a bond to one of its atoms is too low, by up to about half where that atom is much the lighter.", "search": "The learned potential PET-MAD relaxed 112 starts, which were made by docking it at random sites. It then tried 96 changes to the lowest. Another learned potential relaxed 144 more starts. DFT relaxed 3 of the proposed structures.", "known_errors": ["Against 9 binding energies of H, O and small molecules on Ru, Rh and Ir, derived from measurements, the mean absolute error was 0.33 eV (29% of the mean size) in rev-vdW-DF2, 0.49 (43%) in r²SCAN+rVV10, 0.33 (29%) in optB88-vdW and 0.29 (25%) in RPBE. In rev-vdW-DF2, all of them were too strong. RPBE's error is mostly that of NH₃ and two alkanes, which it binds too weakly or not at all. In rev-vdW-DF2, 7 differences between them of over 0.2 eV (0.61 on average) were 25% off, and 100% had the right sign. So rev-vdW-DF2 missed our pass mark (0.2 eV and 25%, with differences under 50% off and 85% right in sign). Trends between faces are barely tested. No measured case had a halogen, a precursor or a large ligand, or was on Mo or a compound.", "In all 26 whole reactions that were checked against tabulated enthalpies (of metal halides, carbonyls and RuO₄), all four methods put the way from the gaseous precursor to the film too far uphill, by a mean 1.6 to 1.9 eV a molecule (47% to 57% of the mean size). Their spread doesn't show this error, and how it's shared among the steps is unknown.", "A random 75 early fragments were searched again, about three times as hard and from another seed. In rev-vdW-DF2 that found a state over 0.1 eV lower (3% of a mean formation energy) in 6 of them, by at most 0.8 eV. The larger ones among them had had about 50 to 65 starts on PET-MAD, where later ones have 112."], "first_starts_that_became_something_else_on_PET-MAD": {"Ni(CH2CHCH2)* + CH2CHCH*": 16, "Ni(CH2CHCH)* + CH2CHCH2*": 1}, "formation_energy_eV": {"reaction": "Ni(solid) + 6 CH4(g) → Ni(CH2CHCH2)(CH2CHCH)* + 7.5 H2(g)", "rev-vdW-DF2": 3.39, "r²SCAN+rVV10": 3.88, "optB88-vdW": 3.27, "RPBE": 5.33, "range": "2.06 eV, 52% of their mean size (0.61 eV without RPBE)", "signs": "agree"}, "in_rev-vdW-DF2": {"bonded": "Ni to 4 Al and 1 Ni; C to 1 Al (×5)", "bonds_to_the_slab_Å": {"Ni1–Al(s)": [2.31, 2.34, 2.42, 2.54], "Ni1–Ni(s)": [2.7], "C2–Al(s)": [2.04], "C5–Al(s)": [2.06], "C7–Al(s)": [2.13], "C10–Al(s)": [1.99], "C14–Al(s)": [2.21]}, "own_bonds_Å": {"C2–C5": 1.54, "Ni1–C7": 2.29, "C5–C7": 1.55, "Ni1–C10": 2.1, "Ni1–C12": 2.01, "C10–C12": 1.4, "Ni1–C14": 2.16, "C12–C14": 1.48}, "bader_charge_e": -3.91, "bader_charges_e": {"Ni1": -0.76, "C2": -0.64, "C5": -0.57, "C7": -0.57, "C10": -0.75, "C12": -0.1, "C14": -0.53}, "work_function_eV": {"clean": 4.22, "with_it": 4.04}, "d_band_centre_of_the_bonded_atoms_when_clean_eV": -1.98, "largest_move_of_a_slab_atom_Å": 0.18, "poses_and_their_eV_above_it_on_the_structures_mesh": [["Ni to 4 Al and 1 Ni; C to 1 Al (×5)", 0.0], ["Ni to 4 Al; C to 1 Al (×4); C to 2 Al", 0.2], ["Ni to 4 Al; C to 1 Al (×5)", 0.2]], "structure_Å": "Ni1 0.00 0.00 1.26; C2 -2.73 2.67 1.98; H3 -3.48 3.30 2.50; H4 -1.80 2.74 2.57; C5 -3.25 1.22 1.89; H6 -4.00 1.03 2.69; C7 -2.16 0.14 2.02; H8 -1.44 0.43 2.82; H9 -2.60 -0.82 2.35; C10 1.86 0.53 2.08; H11 2.04 1.49 2.57; C12 1.17 -0.42 2.84; H13 0.85 -0.19 3.87; C14 0.81 -1.73 2.27; H15 0.13 -2.33 2.88; H16 1.72 -2.32 2.03; Ni(s) 0.23 -0.10 -1.43; Al(s) -1.88 -0.40 -0.02; Al(s) -0.20 1.91 -0.08; Al(s) 2.25 0.35 0.13; Al(s) 0.53 -2.05 0.10; Al(s) -2.57 3.49 0.12; Al(s) -4.23 1.12 0.08"}, "run_times": ["a search for a fragment's poses with the learned potential PET-MAD (100 atoms): 1,140 s on 16 vCPUs (AMD EPYC).", "relaxations with a learned potential, and not DFT (100 atoms): 19 s on one shared H100.", "rev-vdW-DF2 relaxation of a slab, 4 runs (84 to 100 atoms): 53 to 223 s each on 16 vCPUs (AMD EPYC, Intel Xeon).", "rev-vdW-DF2 single point on a slab, with a search for lower electronic states, 3 runs (84 to 100 atoms): 25 to 516 s each on 16 vCPUs (AMD EPYC, Intel Xeon).", "r²SCAN+rVV10 single point on a slab, with a search for lower electronic states, 2 runs (84 to 100 atoms): 138 to 214 s each on 16 vCPUs (AMD EPYC, Intel Xeon).", "optB88-vdW single point on a slab, with a search for lower electronic states, 2 runs (84 to 100 atoms): 37 to 43 s each on 16 vCPUs (AMD EPYC, Intel Xeon).", "RPBE single point on a slab, with a search for lower electronic states, 2 runs (84 to 100 atoms): 31 to 58 s each on 16 vCPUs (AMD EPYC, Intel Xeon).", "rev-vdW-DF2 force constants of an adsorbate by finite differences in the DFT code, 3 runs (100 atoms): 346 to 1,419 s each on 16 vCPUs (AMD EPYC, Intel Xeon)."]}